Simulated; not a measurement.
{"film": "amorphous In–Ga–Zn oxide (In:Ga:Zn = 1:3:2)", "defect": "one added H", "method": "Plane-wave PAW DFT in VASP 6.6.1, with the potentials In_d, Ga_d_GW, Zn, O and H, at 450 eV, in a periodic amorphous cell of about 72 metal atoms, made self-consistent at the one k-point (¼, ¼, ¼). Each run begins with a rough one in PBEsol, which in a charged cell gives a BRMIX warning, as it starts from neutral atoms. Every run is a single point at a structure that r²SCAN relaxed in our DFT code, in a cell that a learned potential had quenched. A defect's structure is a minimum from a search about one site. It needn't be the lowest there, nor its charge the stable one. The cell has one defect for about 100 O, and a uniform background cancels any charge. Its O are matched to the perfect film's by the least movement, which also names any vacant site, and a distance from the defect is from the nearest of that site and its H. r²SCAN and LAK are meta-GGAs, and HSE06 is a screened hybrid. A quadrupole coupling, as NMR sees it, is C_Q = eQV_zz/h, where V_zz is the largest principal value in size of the electric field gradient at the nucleus, with the atoms at rest and no spin. η is that tensor's asymmetry, from 0 to 1, and near 1 the sign of C_Q means little. Q is 2.85783 for ²H, −25.58 for ¹⁷O, 772 for ¹¹⁵In, 107 for ⁷¹Ga and 122 for ⁶⁷Zn, in mb (Pyykkö, Mol. Phys. 116, 1328, 2018), the last good to 8%. The cores are frozen, so their polarisation is left out. The atoms described are any H, any hydroxyl's O, the nearest metal to any H on metal and, where electrons are trapped, the nearby metal or pair of metals whose spheres gain most s electrons in r²SCAN. Beside an H, those must also match the metals that hold the electrons in our DFT code. If that leaves no O or no metal, the most changed one is added, which is that within 4 Å whose 1s level the defect moves most, up or down. In, Ga and Zn count as bonded to O within 2.65, 2.35 and 2.5 Å, and to H within 2.45, 2.2 and 2.25, and H to O within 1.3.", "film's_making": "The film is modelled by 8 cubic, periodic and stoichiometric cells of 168 atoms, with no surface and no hydrogen of their own. A learned potential cooled each from a melt, at 10 K/ps from 1,900 to 700 K, at no pressure. r²SCAN relaxed the cells to zero pressure, though a cube keeps a shear stress of about 1 GPa, and aged them: it put a vacancy (neutral, and +2) or a proton at each O, or a hydride beside each metal atom, relaxed, undid that and relaxed again, and kept any form that was over 0.04 eV lower with no O–O or metal–metal bond. A wider search can still find lower ones. A sputtered or ALD film isn't made so, and its structure may differ.", "known_errors": "Against PySCF's r²SCAN with all electrons in 11 small molecules, the gradients at In, Ga and Zn were on average 10 to 12% too small with the usual potentials, and 2 to 4% with semicore ones, which free the next s and p shells. With either they were about 4% too small at O, and 3% too large at H. In four cells of amorphous InGaZnO₄, semicore potentials raised In's by 10%, Ga's by 9% and Zn's by 4%. No value here is corrected for that. In five defects' cells with the usual potentials, a cutoff of 600 eV or four k-points moved an element's in r²SCAN by under 1% on average. No larger cell was tried, and no second code has repeated a film.", "lab_check": "Against seven measured couplings of Zn, Ga and O in crystalline oxides and hydroxides, r²SCAN's median miss was 20%, which misses our bar of 15%, LAK's 20% and HSE06's 18%. r²SCAN's were 20 to 26% too small at three Ga, 43% at the one Zn, and up to 17% too large at three O. With semicore potentials, which we tried afterwards, its median miss was 18%. We found none at In or H, or in a film.", "series": "Quadrupole couplings: added H atoms in amorphous In–Ga–Zn oxide (In:Ga:Zn = 1:3:2)", "cell": {"name": "cell 6, site 134", "atoms_with_no_defect": "In12 Ga36 Zn24 O96", "side_Å": 12.77, "film's_density_g/cm³": 5.48}, "charge": "−1", "hydrogen_is": "a hydroxyl", "atoms_within_4_Å_of_the_defect_or_described_below,_by_their_numbers_in_this_cell,_xyz_in_Å": "H 168: 0.00 0.00 0.00; O 99: 0.26 -0.92 0.15; O 147: -0.78 1.82 -0.92; Ga 15: -2.05 1.23 0.26; Zn 59: 0.99 -1.53 -1.61; In 6: 2.18 -0.72 1.33; O 134: -1.50 1.10 2.00; O 152: -2.88 -0.26 -0.42; O 132: -0.78 -0.47 -2.79; Ga 12: 2.72 0.89 -0.75; Ga 16: -0.68 -0.26 2.91; O 139: 1.10 0.03 2.95; O 141: 2.22 -0.14 -2.28; O 75: -1.51 -1.80 2.19; Ga 41: -0.93 1.39 -2.78; Ga 22: 0.45 3.19 -0.43; Ga 36: -0.22 -2.98 1.27; O 97: 0.49 3.15 1.39; O 102: -0.58 -3.46 -0.47; O 166: 2.12 2.68 -1.06; In 10: -2.54 -1.39 -2.13; O 162: 1.46 -2.72 1.97; O 144: 1.97 -3.03 -0.76; Zn 67: -3.28 -1.68 1.05", "about_this_form": ["Its H is bonded as at charge +1, and metals nearby trap the two further electrons. Except in Ga-rich films with no In, such forms nearly always lie over their site's form at +1 in HSE06, even with the Fermi level at the conduction edge."], "nuclei": [{"nucleus": "²H of atom 168", "is": "a hydroxyl's H", "neighbours_(and_how_many_O_each_metal_has)": "nearest O at 0.965 and 2.18 Å; its O has Zn at 2.00 Å (5 O), In at 2.26 Å (4 O)", "C_Q_MHz": {"r²SCAN": 0.301, "LAK": 0.301, "HSE06": 0.303}, "η": {"r²SCAN": 0.02, "LAK": 0.02, "HSE06": 0.02}}, {"nucleus": "¹⁷O of atom 99", "is": "a hydroxyl's O", "neighbours_(and_how_many_O_each_metal_has)": "Zn at 2.00 Å (5 O), In at 2.26 Å (4 O); H at 0.965 Å", "from_the_defect_Å": 0.97, "in_the_perfect_film": "Ga at 1.83 Å (4 O), Zn at 2.03 Å (5 O), In at 2.14 Å (5 O)", "moved_from_there_Å": 1.49, "in_the_perfect_film_in_r²SCAN": {"C_Q_MHz": 4.91, "η": 0.35}, "C_Q_MHz": {"r²SCAN": -7.07, "LAK": -7.36, "HSE06": -7.13}, "η": {"r²SCAN": 0.32, "LAK": 0.3, "HSE06": 0.33}}, {"nucleus": "⁷¹Ga of atom 12", "is": "a metal with a share of the trapped electrons", "neighbours": "O at 1.91, 1.91 and 1.98 Å; nearest metal In at 2.68 Å", "from_the_defect_Å": 2.96, "in_the_perfect_film": "O at 1.83, 1.85, 1.88 and 1.94 Å; nearest metal Zn at 2.77 Å", "moved_from_there_Å": 0.55, "s_electrons_gained_in_r²SCAN": 0.13, "in_the_perfect_film_in_r²SCAN": {"C_Q_MHz": 21.6, "η": 0.05}, "C_Q_MHz": {"r²SCAN": 19.7, "LAK": -21.3, "HSE06": -20.9}, "η": {"r²SCAN": 0.99, "LAK": 0.93, "HSE06": 0.97}}, {"nucleus": "¹¹⁵In of atom 6", "is": "a metal with a share of the trapped electrons", "neighbours": "O at 2.09, 2.10, 2.22 and 2.26 Å; nearest metal Ga at 2.68 Å", "from_the_defect_Å": 2.65, "in_the_perfect_film": "O at 2.03, 2.03, 2.14, 2.15 and 2.47 Å; nearest metal Ga at 3.38 Å", "moved_from_there_Å": 0.48, "s_electrons_gained_in_r²SCAN": 0.07, "in_the_perfect_film_in_r²SCAN": {"C_Q_MHz": -380, "η": 0.54}, "C_Q_MHz": {"r²SCAN": 351, "LAK": 355, "HSE06": 373}, "η": {"r²SCAN": 0.55, "LAK": 0.52, "HSE06": 0.52}}], "other_atoms_within_4_Å": {"columns": "the atom (and its neighbours), its distance from the defect in Å, C_Q in MHz in the perfect film in r²SCAN, the same here in r²SCAN, LAK and HSE06, and η here in r²SCAN", "rows": ["O 147 (Ga3) 2.18 5.90 5.00 4.64 5.23 0.45", "Ga 15 (4 O) 2.41 15.2 14.0 14.1 14.8 0.45", "Zn 59 (5 O) 2.43 22.6 15.7 16.0 15.9 0.06", "O 134 (Ga2Zn) 2.73 -4.50 -4.46 -4.28 -4.59 0.77", "O 152 (InGaZn2) 2.92 -2.35 -2.43 -2.23 -2.62 0.79", "O 132 (InGaZn2) 2.93 3.11 3.70 3.43 3.88 0.17", "Ga 16 (4 O) 3.00 -15.7 -17.2 -17.1 -17.9 0.84", "O 139 (In2Ga) 3.15 4.12 4.97 4.58 5.17 0.35", "O 141 (GaZn2, was GaZn3) 3.18 3.66 3.73 3.58 3.82 0.55", "O 75 (InGa2Zn) 3.21 2.72 2.75 2.65 2.81 0.81", "Ga 41 (4 O) 3.25 -16.9 -18.6 -18.6 -19.5 0.95", "Ga 22 (4 O) 3.25 11.3 14.5 14.5 15.4 0.39", "Ga 36 (4 O) 3.25 26.2 20.6 20.8 21.4 0.95", "O 97 (Ga2Zn) 3.47 6.20 6.06 5.74 6.21 0.49", "O 102 (InGa2) 3.54 -3.63 4.11 3.88 4.25 0.94", "O 166 (Ga2Zn) 3.57 -4.38 4.63 4.36 4.71 0.71", "In 10 (5 O) 3.59 -247 -224 -225 -234 0.95", "O 162 (In2Ga) 3.66 6.53 6.26 5.93 6.48 0.46", "O 144 (Ga2Zn) 3.69 4.88 4.94 4.72 5.02 0.43", "Zn 67 (5 O) 3.83 -18.0 -18.1 -18.5 -18.8 0.87"]}, "run_times": ["r²SCAN ground state, with core levels and field gradients, in VASP, 2 runs (168 to 169 atoms): 741 to 1,169 s each on 16 vCPUs (AMD EPYC).", "LAK ground state, with core levels and field gradients, in VASP (169 atoms): 990 s on 16 vCPUs (AMD EPYC).", "HSE06 ground state, with core levels and field gradients, in VASP (169 atoms): 3,705 s on 16 vCPUs (AMD EPYC)."]}